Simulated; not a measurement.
{"formula": "MnCuAu2", "space_group": "Fm-3m", "property": "relaxed structure and formation energy", "method": {"name": "r²SCAN", "program": "our DFT code", "known_error": "On magnetic metals in our tests, it missed measured formation enthalpies by 0.08 eV per atom and volumes by 2% on average. Its competing phases and elements may have used any of our builds. Put on one zero, their energies agreed within 0.13 meV per atom in nine of ten, but about one magnetic run in fifty ended in another state."}, "notes": ["A learned potential took the relaxation's first steps, and DFT finished it. No distortion of lower symmetry was looked for, except any that an order of spins or orbitals brings, so the crystal may be unstable against one.", "The values with spin–orbit coupling rest on a further run, with no atom moved and the spins started along c. All the others leave it out. In our tests on six compounds, our DFT code and VASP differed by 0.01 eV per atom on average in the coupling's effect on the formation energy.", "The hull is built from a list of measured and predicted phases of these elements, in the same method. Most of those were relaxed by a learned potential and then loosely by DFT, which in a few left the potential's cell as it was.", "In our tests the cohesive energies of 22 transition metals missed by 0.4 eV per atom on average, and a compound carries its elements' errors in proportion.", "The states at the Fermi level are averaged over about 0.1 eV.", "The formation energy is relative to antiferromagnetic δ-Mn (lower in r²SCAN than its usual form), fcc Cu and fcc Au.", "Our list of phases has no other structure of this formula, so none was compared.", "r²SCAN can give a metal moments that are too large, or that the real one lacks, and can choose the wrong order."], "caution": "Some of these results are doubtful; see the notes after them.", "structure": {"cell": {"a": 6.282}, "sites": [["Mn", "4a", 0, 0, 0], ["Cu", "4b", 0.5, 0.5, 0.5], ["Au", "8c", 0.25, 0.25, 0.25]], "relaxed_in": "r²SCAN", "before_relaxation": {"source": "a calculated one from the Alexandria database", "space_group": "Fm-3m", "cell": {"a": 6.319}, "sites": [["Mn", "4a", 0, 0, 0], ["Cu", "4b", 0.5, 0.5, 0.5], ["Au", "8c", 0.25, 0.25, 0.25]]}}, "values": {"formation_energy_eV_per_atom": -0.189, "energy_above_hull_meV_per_atom": 36, "cohesive_energy_eV_per_atom": 3.68, "band_gap_eV": 0.0, "states_at_fermi_level_per_eV_per_atom": 0.3, "unenhanced_sommerfeld_coefficient_mJ_per_K2_per_mol_of_atoms": 0.7, "density_g_per_cm3": 13.73, "volume_Å3_per_atom": 15.49, "magnetic_order": "antiferromagnetic", "kind_of_order_is_decided_in_this_method": false, "net_moment_μB_per_formula_unit": 0.0, "formation_energy_with_spin_orbit_eV_per_atom": -0.2, "band_gap_with_spin_orbit_eV": 0.0, "states_at_fermi_level_with_spin_orbit_per_eV_per_atom": 0.31, "dimensions_of_bonding": 3, "is_polar": false, "nearest_neighbours_Å": {"Cu–Au": 2.72, "Mn–Au": 2.72}, "neighbours": {"Mn": "8 Au at 2.72 Å and 6 Cu at 3.14 Å", "Cu": "8 Au at 2.72 Å and 6 Mn at 3.14 Å", "Au": "4 Mn at 2.72 Å, 4 Cu at 2.72 Å and 6 Au at 3.14 Å"}, "lowest_mixture_of_other_formulas": [{"formula": "MnAu2", "space_group": "I4/mmm", "share_of_atoms": 0.75, "formation_energy_eV_per_atom": -0.299, "structure_is_from": "the Materials Project"}, {"formula": "Cu", "share_of_atoms": 0.25}], "energy_above_that_mixture_meV_per_atom": 36}, "notes_on_the_results": {"notes": ["The magnetic order is undecided, since the lowest states are too close to rank with confidence.", "A non-collinear magnetic order, of which none was calculated, is likely to be lower."]}, "run_times": {"relaxation_and_ground_state": ["The learned potential PET-OMat, first guess at the structure, which DFT may not use (4 atoms): 13 s on 4 vCPUs (Intel Xeon).", "Our DFT code, r²SCAN single point, 6 runs (spin-polarised): from 4 s (4 atoms, 5×5×5 k-mesh) to 54 s (16 atoms, 128 k-points, light settings) on 4 vCPUs (Intel Xeon), summing to 1.9 min.", "Our DFT code, r²SCAN single point (8 atoms, 1,728 k-points, spin-polarised): 10 s on 16 vCPUs (AMD EPYC).", "Our DFT code, r²SCAN relaxation (4 atoms, 9×9×9 k-mesh, spin-polarised, 5 steps): 13 s on 4 vCPUs (Intel Xeon).", "Our DFT code, r²SCAN relaxation, 3 runs (spin-polarised, 4 steps): from 4 s (4 atoms, 3,456 k-points) to 31 s (8 atoms, 1,728 k-points) on 16 vCPUs, summing to 51 s.", "Our DFT code, r²SCAN single point (8 atoms, 864 k-points, spin-polarised): 49 s on 16 vCPUs (Intel Xeon).", "Our DFT code, r²SCAN relaxation (8 atoms, 864 k-points, spin-polarised, 4 steps): 53 s on 16 vCPUs (AMD EPYC).", "Our DFT code, r²SCAN single point with band energies (8 atoms, 1,728 k-points, bands at 180 k-points, spin-polarised): 31 s on 16 vCPUs (Intel Xeon).", "Our DFT code, r²SCAN single point with density of states (8 atoms, 196 k-points, 1,568-point k-mesh for the density of states, spin-polarised): 5 s on 16 vCPUs (AMD EPYC).", "Our DFT code, r²SCAN+SOC single point with density of states (8 atoms, 196 k-points, 1,568-point k-mesh for the density of states): 1.9 min on 16 vCPUs (Intel Xeon).", "Together these used 93 vCPU-minutes."]}}